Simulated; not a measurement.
{"formula": "Sc4Pd3In", "space_group": "R-3m", "property": "relaxed structure and formation energy", "method": {"name": "r²SCAN", "program": "dft", "known_error": "On alloys and other crystals with few anions or none in our tests, it missed measured formation enthalpies by 0.05 eV per atom and volumes by 1.5% on average. Its competing phases and elements may have used any of our builds. Put on one zero, their energies agreed within 0.13 meV per atom in nine of ten, but about one magnetic run in fifty ended in another state."}, "notes": ["A learned potential took the relaxation's first steps, and DFT finished it. No distortion of lower symmetry was looked for, except any that an order of spins or orbitals brings, so the crystal may be unstable against one.", "The hull is built from a list of measured and predicted phases of these elements, in the same method. Most of those were relaxed by a learned potential and then loosely by DFT, which in a few left the potential's cell as it was.", "In our tests the cohesive energies of 22 transition metals missed by 0.4 eV per atom on average, and a compound carries its elements' errors in proportion.", "The states at the Fermi level are averaged over about 0.1 eV.", "A label such as Sc1 counts that element's sites, in the structure's order.", "The formation energy is relative to hcp Sc (ferromagnetic in r²SCAN, unlike the real metal; the moments lower that metal by about 40 meV per Sc atom), fcc Pd (ferromagnetic in r²SCAN, unlike the real metal; the moments lower that metal by about 10 meV per Pd atom) and tetragonal In.", "Our list of phases has no other structure of this formula, so none was compared."], "structure": {"cell": {"a": 4.755, "c": 23.253}, "sites": [["Sc", "6c", 0, 0, 0.1178], ["Sc", "6c", 0, 0, 0.3695], ["Pd", "3a", 0, 0, 0], ["Pd", "6c", 0, 0, 0.2429], ["In", "3b", 0, 0, 0.5]], "relaxed_in": "r²SCAN", "before_relaxation": {"source": "a calculated one from the Alexandria database", "space_group": "R-3m", "cell": {"a": 4.776, "c": 23.372}, "sites": [["Sc", "6c", 0, 0, 0.118], ["Sc", "6c", 0, 0, 0.3699], ["Pd", "3a", 0, 0, 0], ["Pd", "6c", 0, 0, 0.2436], ["In", "3b", 0, 0, 0.5]]}}, "values": {"formation_energy_eV_per_atom": -0.802, "energy_above_hull_meV_per_atom": 30, "cohesive_energy_eV_per_atom": 4.65, "band_gap_eV": 0.0, "states_at_fermi_level_per_eV_per_atom": 0.51, "unenhanced_sommerfeld_coefficient_mJ_per_K2_per_mol_of_atoms": 1.2, "density_g_per_cm3": 6.72, "volume_Å3_per_atom": 18.97, "magnetic_order": "none", "dimensions_of_bonding": 3, "is_polar": false, "nearest_neighbours_Å": {"Sc–Pd": 2.74, "Sc–In": 2.97}, "neighbours": {"Sc1": "5 Pd (1 at 2.74, 3 at 2.82 and 1 at 2.91 Å), 3 In at 2.97 Å and 6 Sc (3 at 3.34 and 3 at 3.56 Å)", "Sc2": "7 Pd (3 at 2.87, 1 at 2.94 and 3 at 3.02 Å), 1 In at 3.04 Å and 6 Sc (3 at 3.22 and 3 at 3.34 Å)", "Pd1": "8 Sc (2 at 2.74 and 6 at 2.87 Å) [cube]", "Pd2": "8 Sc at 2.82 to 3.02 Å and 3 In at 3.27 Å", "In": "8 Sc (6 at 2.97 and 2 at 3.04 Å) and 6 Pd at 3.27 Å"}, "shortest_distances_of_other_pairs_Å": {"Pd–Pd": 3.46}, "lowest_mixture_of_other_formulas": [{"formula": "ScPd", "space_group": "Pm-3m", "share_of_atoms": 0.65, "formation_energy_eV_per_atom": -0.908, "structure_is_from": "the Materials Project"}, {"formula": "Sc5Pd2In4", "space_group": "Pbam", "share_of_atoms": 0.275, "formation_energy_eV_per_atom": -0.746, "structure_is_by_analogy": true}, {"formula": "Sc2In", "space_group": "P6_3/mmc", "share_of_atoms": 0.075, "formation_energy_eV_per_atom": -0.477, "structure_is_from": "the Materials Project"}], "energy_above_that_mixture_meV_per_atom": 30}, "notes_on_the_results": {"notes": ["No lower state came from starting with parallel spins."]}, "run_times": {"relaxation_and_ground_state": ["The learned potential PET-MAD, first guess at the structure, which DFT may not use (8 atoms): 10 s on 4 vCPUs (AMD EPYC).", "r²SCAN single point, 5 runs (8 atoms): from 11 s (64 k-points, spin-polarised) to 22 s (784 k-points) on 4 vCPUs (AMD EPYC), summing to 70 s.", "r²SCAN relaxation (8 atoms, 256 k-points, 6 steps): 22 s on 4 vCPUs (AMD EPYC).", "r²SCAN single point with band energies (8 atoms, 320 k-points, bands at 154 k-points): 9 s on 16 vCPUs (AMD EPYC).", "Together these used 9.2 vCPU-minutes."]}}